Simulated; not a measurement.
{"formula": "Ba2Ag4Zn3Al", "space_group": "P-4m2", "property": "Bader charges", "method": {"name": "r²SCAN, with Bader's analysis of the density", "program": "our DFT code", "known_error": "In our tests on over 100 crystals, our DFT code's and VASP's mean charges of an element differed by 0.01 e in the median, and by about 0.3 e at most, in perchlorates, where our DFT code's match a calculation with all the electrons."}, "notes": ["Sites are numbered by element in the order of the structure's list, and are given only where an element's atoms differ by 0.05 e or more.", "A Bader charge is not an oxidation state: in a salt it's usually smaller, and in an alloy it also counts how the atoms share the space.", "Our own script averages the atoms' charges, and gives any maximum of the density on a bond between two like atoms of a non-metal or metalloid to those atoms.", "Electrons between the atoms, as in an electride, count as an atom's unless the density has a maximum there."], "values": {"mean_charges_e": {"Ba": 1.26, "Ag": -0.79, "Zn": -0.02, "Al": 0.69}, "charges_of_unlike_sites_e": {"Ag1": -0.5, "Ag2": -0.51, "Ag3": -1.07, "Zn1": 0.03, "Zn2": -0.04}, "mean_basin_volumes_Å3": {"Ba": 27.1, "Ag": 26.2, "Zn": 19.2, "Al": 17.1}}, "structure": {"cell": {"a": 4.709, "c": 10.525}, "sites": [["Ba", "2g", 0, 0.5, 0.2459], ["Ag", "1a", 0, 0, 0], ["Ag", "1b", 0.5, 0.5, 0], ["Ag", "2g", 0, 0.5, 0.6217], ["Zn", "1c", 0.5, 0.5, 0.5], ["Zn", "2g", 0, 0.5, 0.8789], ["Al", "1d", 0, 0, 0.5]], "relaxed_in": "r²SCAN", "starting_structure": "a calculated one from the Alexandria database"}, "ground_state": {"method": "r²SCAN", "program": "our DFT code", "energy_above_hull_meV_per_atom": 71, "magnetic_order": "none"}, "run_times": {"this_property": ["Our DFT code, r²SCAN single point with Bader charges (10 atoms, 384 k-points): 46 s on 4 vCPUs (AMD EPYC)."]}}